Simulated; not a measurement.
{"formula": "La3AgSiS7", "space_group": "P6_3", "property": "effective masses", "method": {"name": "r²SCAN without spin–orbit coupling or phonons, as the bare bands' conductivity masses, averaged over each edge's carriers at 300 K", "program": "The DFT code and BoltzTraP2 26.3.1", "known_error": "In our tests against HSE06 with spin–orbit coupling, r²SCAN's mean masses were 8% off for the electrons of 12 semiconductors and 13% off for the holes of nine, which were mostly too light."}, "notes": ["A carrier's mass is the harmonic mean over directions.", "The distance to the next band is the least at one k-point, among the states within 0.1 eV of the edge.", "Coordinates of k are in the reciprocal axes of the conventional cell.", "The remaining notes are on the crystal's structure and ground state.", "r²SCAN puts Cu's and Ag's filled d levels too high, so such a compound's gap is typically 0.6 to 1.1 eV too narrow, and can close."], "values": {"electron_mass_mₑ": 1.2, "electron_masses_by_direction_mₑ": {"in the ab plane": 2.0, "along c": 0.69}, "electron_density_of_states_mass_mₑ": 2.0, "effective_density_of_conduction_states_at_300_K_per_cm3": 7.1e+19, "conduction_bottom_at": "K", "distance_to_the_next_conduction_band_eV": 0.42, "hole_mass_mₑ": 2.4, "hole_masses_by_direction_mₑ": {"in the ab plane": 1.9, "along c": 5.8}, "hole_density_of_states_mass_mₑ": 3.4, "effective_density_of_valence_states_at_300_K_per_cm3": 1.5e+20, "valence_top_at": "near k = (0, 0, 0.19)", "distance_to_the_next_valence_band_eV": 0.0}, "structure": {"cell": {"a": 10.497, "c": 5.817}, "sites": [["Ag", "2a", 0, 0, 0], ["La", "6c", 0.121, 0.3596, 0.0363], ["Si", "2b", "1/3", "2/3", 0.6251], ["S", "2b", "1/3", "2/3", 0.2638], ["S", "6c", 0.0868, 0.2637, 0.5243], ["S", "6c", 0.1194, 0.5935, 0.7659]], "relaxed_in": "r²SCAN", "starting_structure": "a measured one from the Crystallography Open Database"}, "ground_state": {"method": "r²SCAN", "program": "dft", "energy_above_hull_meV_per_atom": 0, "magnetic_order": "none"}, "run_times": {"this_property": ["r²SCAN single point with band energies, 5 runs (24 atoms, 36 k-points): from 18 s (bands at 16 k-points) to 1.8 min (bands at 320 k-points) on 16 vCPUs (AMD EPYC), summing to 5.8 min.", "r²SCAN single point with band energies, 2 runs (24 atoms, 36 k-points): 24 s (bands at 1 k-point) and 29 s (bands at 6 k-points) on 4 vCPUs (AMD EPYC).", "BoltzTraP2, band interpolation and Boltzmann transport (24 atoms, 7 bands, 252 irreducible k-points): 10 s on 4 vCPUs (AMD EPYC).", "Together these used 96 vCPU-minutes."]}}